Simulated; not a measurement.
{"formula": "LuNbO4", "space_group": "P2/c", "property": "point defect", "of": {"defect": "Zr on Lu's site"}, "method": {"name": "HSE06 supercell at one k-point, with the atoms held where r²SCAN left them after a search in PBEsol, and corrected for its size", "program": "VASP 6.6.1, with our DFT code for the band gap and the permittivities, and pydefect 0.10.1 for the correction"}, "notes": ["Charges from +1 to −1 were calculated, in a supercell of 96 atoms whose images lie 10.7 Å apart. There, at one mean-value k-point, away from Γ, VASP relaxed ten defect structures with PBEsol, and then, with r²SCAN, the best at each charge that the defect held. A relaxation stops, often at its first step in the second functional, once it is predicted to gain under 4 meV more in the first or 8 meV in the second, and that gain is counted. One that runs out of steps may have up to 50 meV left. The size correction (after Kumagai and Oba) uses a static permittivity of 15 to 23 by axis.", "Only the nearest neighbours are listed, so longer bonds may be left out.", "In such a compound of Nb, HSE06's gap may be too wide as well as too narrow, and the levels' depths err with it.", "The remaining notes are on the crystal's structure and ground state.", "In a wide-gap oxide of Ti, V, Nb, Ta, Mo or W, the gap in r²SCAN is typically 0 to 15% below the measured edge of absorption, by our tests."], "caution": "Some of these results are doubtful; see the notes after them.", "values": {"host_band_gap_eV": 4.97, "stable_charges": [1, 0], "further_charges_may_be_stable": true, "transition_levels": [{"charges": "+1/0", "above_valence_band_eV": 4.15, "below_conduction_band_eV": 0.83}]}, "structure": {"cell": {"a": 5.051, "b": 5.358, "c": 5.246, "beta": 95.29}, "sites": [["Lu", "2e", 0, 0.2409, 0.25], ["Nb", "2f", 0.5, 0.7088, 0.25], ["O", "4g", 0.2503, 0.0744, 0.5891], ["O", "4g", 0.2605, 0.4403, 0.9799]], "relaxed_in": "r²SCAN", "starting_structure": "a calculated one from the Materials Project"}, "ground_state": {"method": "r²SCAN", "program": "our DFT code", "energy_above_hull_meV_per_atom": 0, "magnetic_order": "none"}, "notes_on_the_results": {"notes": ["VASP then ran HSE06 on two of the defect's structures and on the perfect cell, with the atoms held. Those are the states that were stable in r²SCAN or might become so, with any other spin that lay lowest in PBEsol but that neither of the two could hold, and the hybrid hasn't tested any other charge. The valence-band top is the perfect cell's highest level, moved by r²SCAN's step from its k-point to the true top, and the gap of 5.0 eV is HSE06's by our DFT code.", "As the Fermi level rises through the gap, the defect's charge goes from +1 to 0. (+1/0) lies 4.15 eV above the valence-band top and 0.83 eV below the conduction-band bottom. No negative state was found to be stable in the gap (but no starting structure put a second electron into the first one's distortion).", "Counting from the valence-band top, the study from r²SCAN's energies, in the same gap, has (+1/0) at 4.07 eV. That study's energy at a charge of 0 isn't plain r²SCAN's, whose self-interaction tends to spread a carrier. The trapped electron's energy is taken from its orbital, as calculated in the same structure without that carrier.", "At a charge of +1, it has 8 O at 2.16 to 2.31 Å, where Lu had 8 O at 2.27 to 2.41 Å. At a charge of 0, with one unpaired electron and 89% of the atoms' spin on one Nb, it has 8 O at 2.08 to 2.36 Å, where Lu had 8 O at 2.27 to 2.41 Å.", "With self-interaction taken out, the study in r²SCAN traps an electron 0.90 eV from the conduction-band bottom, at a charge of 0. Methods can differ by half an eV or more on such a carrier, even on one structure.", "Where Zr has a partly filled d or f shell, its levels are less sure, since its structures and spins come from semilocal functionals, and a hybrid too can misplace such a shell. At a charge of −1 the extra electrons spread widely from each of the search's usual starting structures that settled in PBEsol, whose conduction band lies too low. So four distorted starting structures were relaxed again at a k-point where that band lies 0.09 eV higher. None gave a settled structure with those electrons localised in the gap. A DX centre isn't ruled out.", "Another form of this crystal is 5 meV per atom lower, so this one may be unstable to a distortion that this supercell can't hold."], "on_the_method": {"known_error": "Twenty donors' levels were 0.13 eV from measured ones on average, but the eight deeper than 0.1 eV were 0.3 off and the worst 1.2."}}, "run_times": {"this_property": ["Our DFT code, r²SCAN single point (12 atoms, 72 k-points): 8 s on 4 vCPUs (Intel Xeon).", "Our DFT code, HSE06 single point with band energies (12 atoms, 40 k-points, bands at 3 k-points): 52 s on 16 vCPUs (AMD EPYC).", "Our DFT code, r²SCAN single point with band energies (12 atoms, 160 k-points, bands at 4 k-points): 13 s on 4 vCPUs (Intel Xeon).", "Our DFT code, r²SCAN DFPT Γ-point phonons, permittivity and Born charges with their ground state (12 atoms, 72 k-points, further k-points of its own for the field's response): 25 s on 16 vCPUs (AMD EPYC).", "pydefect, finite-size charge corrections, 19 runs: 2 to 4 s each on 4 vCPUs, summing to 45 s.", "Its runs, timed or not, include those on the perfect crystal, and the semilocal search for the defect's structures."]}}